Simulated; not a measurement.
{"formula": "ThPt2Ge2", "space_group": "P4/nmm", "property": "surface energy and work function", "of": {"face": "(0 0 1)", "terminations": ["Th, with Pt at 1.32 Å beneath it as cut", "Ge, with 2 Pt at 1.31 Å beneath it as cut"]}, "method": {"name": "r²SCAN on a slab", "program": "dft", "known_error": "In our r²SCAN tests, work functions were 0.2 eV too low on average and up to 0.7 (37 faces of 16 crystals), and five elements' mean surface energies within 21% of measurement; compounds' are untested."}, "notes": ["The surface stress is rough: in our test on one face of a metal, it went from 0.8 to 1.9 N/m with the mesh and the thickness.", "The cut breaks 20.8 Th–Ge (3.30 Å), 20.8 Th–Pt (3.28 Å) and 5.2 Pt–Ge (2.45 Å) bonds per nm², for the two new faces together.", "The slab's two sides differ, so its energy and stress are their means, and any pair of numbers is in the order of the terminations.", "The slab is bare and stoichiometric. A learned potential (PET-OMat) chose its cut and starting positions, from which r²SCAN relaxed it, with its middle held. A reconstruction may have been missed, and no other thickness was tried.", "The values leave out spin–orbit coupling."], "values": {"mean_surface_energy_J_per_m2": 1.73, "work_function_eV": [3.08, 4.5], "mean_tensile_surface_stress_averaged_over_directions_N_per_m": 1.0, "outer_atoms_move_out_from_slab_middle_A": [{"Th": -0.33}, {"Ge": -0.19}]}, "structure": {"origin_choice": 2, "cell": {"a": 4.38, "c": 9.932}, "sites": [["Th", "2c", 0.25, 0.25, 0.2457], ["Pt", "2a", 0.75, 0.25, 0], ["Pt", "2c", 0.25, 0.25, 0.6213], ["Ge", "2b", 0.75, 0.25, 0.5], ["Ge", "2c", 0.25, 0.25, 0.8684]], "relaxed_in": "r²SCAN", "starting_structure": "a calculated one from the Materials Project", "slab": {"atoms": 20, "thickness_A": 19.9, "surface_cell": {"a": 4.38, "b": 4.38, "gamma": 90.0}}}, "ground_state": {"method": "r²SCAN", "program": "dft", "energy_above_hull_meV_per_atom": 0, "magnetic_order": "none"}, "notes_on_the_results": {"notes": ["Another cut of this face gives 1.74 J/m², as the mean of its two sides."]}, "run_times": {"this_property": ["The learned potential PET-OMat, first guess at the structure, which DFT may not use (10 atoms): 11 s on 4 vCPUs (AMD EPYC).", "The learned potential PET-OMat, screening and relaxations of candidate slabs, 3 runs (at most 112 atoms): from 35 s (1 face) to 5.5 min (13 faces) on 16 vCPUs, summing to 7.0 min.", "r²SCAN relaxation in a fixed cell, 4 runs (cell with vacuum): from 25 s (20 atoms, 81 k-points, 5 steps) to 2.2 min (40 atoms, 24 k-points, 7 steps) on 16 vCPUs, summing to 3.9 min.", "r²SCAN single point, 6 runs: from 14 s (10 atoms, 1,183 k-points) to 48 s (40 atoms, 45 k-points, cell with vacuum) on 16 vCPUs, summing to 3.3 min.", "r²SCAN single point (10 atoms, 1,170 k-points): 50 s on 4 vCPUs (Intel Xeon 6975P-C).", "Together these used 3.8 vCPU-hours.", "These runs were for 4 cuts of its faces together."]}}